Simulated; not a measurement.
{"formula": "SmScO3", "space_group": "Pnma", "property": "relaxed structure and ground state", "method": {"name": "BLYP", "program": "our DFT code", "in_general": "The crystal is relaxed with density functional theory in our DFT code, a plane-wave PAW code, using BLYP, a GGA functional, with spin. DFT starts from a learned potential's guess (PET-MAD or PET-OMat) where that lies near the starting structure, and from the starting structure too where the guess goes far. A few collinear magnetic orders are tried wherever a moment survives, and the relaxation keeps the starting symmetry unless such an order lowers it. All this is at 0 K, for perfectly ordered crystals, without zero-point energy, spin–orbit coupling, a Hubbard U or long-range dispersion forces.", "caveats": ["Holding 4f in the core can leave false steps in formation energy against La and Lu, which keep it in the valence. We haven't measured them in BLYP. A frozen 4f shell overstates the lanthanides' contraction. In our r²SCAN tests against measured cells, insulators' volumes were typically 2% too large with Pr or Nd and 1 to 2% too small with Dy to Tm, against 0.5% too large with Y, La or Lu.", "Our PAW files hold the 4f electrons of Sm in the core, as those of a trivalent ion, so its 4f moments and levels are left out unless a method treats that shell by name."]}, "notes": ["Sm is calculated as trivalent, with its 4f electrons held in the core, so their moment and levels are left out. Its PAW file is pslibrary's, regenerated by Quantum ESPRESSO 7.5's atomic code with an added f projector that was set by agreement with VASP.", "Holding 4f in the core can leave false steps in formation energy against La and Lu, which keep it in the valence. We haven't measured them in BLYP. A frozen 4f shell overstates the lanthanides' contraction. In our r²SCAN tests against measured cells, insulators' volumes were typically 2% too large with Pr or Nd and 1 to 2% too small with Dy to Tm, against 0.5% too large with Y, La or Lu."], "structure": {"cell": {"a": 5.856, "b": 8.123, "c": 5.596}, "sites": [["Sm", "4c", 0.0588, 0.25, 0.4823], ["Sc", "4a", 0, 0, 0], ["O", "4c", 0.4521, 0.25, 0.6186], ["O", "8d", 0.1979, 0.5625, 0.6965]], "relaxed_in": "BLYP", "starting_structure": "a measured one from the Crystallography Open Database", "before_relaxation": {"space_group": "Pnma", "cell": {"a": 5.762, "b": 7.967, "c": 5.534}, "sites": [["Sm", "4c", 0.0569, 0.25, 0.4854], ["Sc", "4a", 0, 0, 0], ["O", "4c", 0.4512, 0.25, 0.6118], ["O", "8d", 0.1944, 0.5606, 0.6986]]}}, "values": {"volume_Å3_per_atom": 13.31, "density_g_per_cm3": 6.07, "formation_energy_eV_per_atom": -3.63, "band_gap_eV": 4.35, "least_direct_gap_eV": 4.35, "magnetic_order_without_4f_moments": "none"}, "measured": ["Measured at an unlisted temperature: a = 5.762 Å, b = 7.967 Å and c = 5.534 Å (Liferovich and Mitchell, Journal of Solid State Chemistry 177, 2188, 2004; COD 1532830). The relaxed volume is 4.8% larger. In the measured cell, the relaxed fractional coordinates put every atom within 0.04 Å of its measured place."], "notes_on_the_results": {"notes": ["Relaxed SmScO₃: space group Pnma, 20 atoms in the primitive cell, 13.31 Å³ per atom, 6.07 g/cm³", "Neighbours: Sm has 8 O at 2.32 to 2.92 Å [1 more O at 3.42 Å]. Sc has 6 O (2 at 2.12, 2 at 2.14 and 2 at 2.15 Å) [ScO₆ octahedron]. O1 has 2 Sc at 2.15 Å and 2 Sm at 2.32 and 2.43 Å. O2 has 2 Sc at 2.12 and 2.14 Å (144° apart) and 3 Sm (1 at 2.36, 1 at 2.63 and 1 at 2.92 Å). The shortest Sm–Sc distance is 3.29 Å and Sm–Sm 3.92 Å.", "Formation energy: −3.630 eV per atom, from rhombohedral Sm (space group R-3m), hcp Sc (space group P6_3/mmc) and O₂ molecules.", "Magnetism: no moments survive from a start with parallel spins. Sm's 4f moment is left out, since its 4f electrons are held in the core.", "Band gap (BLYP): 4.35 eV, direct, at Γ."]}, "run_times": {"this_calculation": ["Our DFT code, BLYP single point, 2 runs (20 atoms): 10 s (36 k-points, spin-polarised) and 11 s (150 k-points) on 4 vCPUs (AMD EPYC).", "Our DFT code, BLYP relaxation (20 atoms, 36 k-points, 8 steps): 33 s on 4 vCPUs (AMD EPYC).", "Our DFT code, BLYP single point with band energies (20 atoms, 36 k-points, bands at 72 k-points): 5 s on 16 vCPUs (AMD EPYC).", "Our DFT code, BLYP single point with band energies (20 atoms, 36 k-points, bands at 4 k-points): 7 s on 4 vCPUs (AMD EPYC).", "Together these used 5.4 vCPU-minutes."]}}